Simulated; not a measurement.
{"formula": "Ba2UNbO6", "space_group": "C2/m", "property": "relaxed structure and formation energy", "method": {"name": "r²SCAN+U (U = 1 eV on uranium)", "program": "dft", "known_error": "On oxides and halides of Ce and uranium in our tests, it missed measured formation enthalpies by 0.04 eV per atom on average."}, "notes": ["A learned potential took the relaxation's first steps, and DFT finished it. No distortion of lower symmetry was looked for, except any that an order of spins or orbitals brings, so the crystal may be unstable against one.", "The values with spin–orbit coupling rest on a further run, with no atom moved and the spins started along c. All the others leave it out.", "The hull is built from a list of measured and predicted phases of these elements, in the same method. Most of those were relaxed by a learned potential and then loosely by DFT, which in a few left the potential's cell as it was.", "The energies of the metals with a U, and of O₂, F₂ and Cl₂, each have a shift that is fitted to measured formation enthalpies.", "The states at the Fermi level are averaged over about 0.1 eV.", "A label such as O1 counts that element's sites, in the structure's order.", "The formation energy is relative to bcc Ba, uranium's fitted energy, bcc Nb and O₂'s fitted energy.", "Our list of phases has no other structure of this formula, so none was compared.", "The moments on uranium are the spins alone, without the orbital moment, which opposes the spin and is usually as large or larger. The real moments on uranium, and their order, may be quite different, or they may vanish.", "Uranium has no stable isotope, so this crystal is radioactive.", "The formation energy isn't corrected for spin–orbit coupling.", "r²SCAN+U can choose the wrong magnetic order, or give one to a crystal that really has none."], "caution": "Some of these results are doubtful; see the notes after them.", "values": {"formation_energy_eV_per_atom": -3.271, "energy_above_hull_meV_per_atom": 51, "band_gap_eV": 0.0, "states_at_fermi_level_per_eV_per_atom": 0.27, "unenhanced_sommerfeld_coefficient_mJ_per_K2_per_mol_of_atoms": 0.63, "density_g_per_cm3": 7.45, "volume_Å3_per_atom": 15.64, "magnetic_order": "ferromagnetic", "kind_of_order_is_decided_in_this_method": true, "net_moment_μB_per_formula_unit": 3.0, "band_gap_with_spin_orbit_eV": 0.0, "states_at_fermi_level_with_spin_orbit_per_eV_per_atom": 0.27, "dimensions_of_bonding": 3, "is_polar": false, "nearest_neighbours_Å": {"Nb–O": 2.05, "U–O": 2.24, "Ba–O": 2.82}, "neighbours": {"Ba": "12 O at 2.82 to 3.27 Å [BaO₁₂ cuboctahedron]", "U": "6 O (2 at 2.24 and 4 at 2.25 Å) [UO₆ octahedron]", "Nb": "6 O at 2.05 Å [NbO₆ octahedron]", "O1": "1 Nb at 2.05 Å, 1 U at 2.24 Å and 4 Ba (1 at 2.82, 2 at 3.02 and 1 at 3.27 Å)", "O2": "1 Nb at 2.05 Å, 1 U at 2.25 Å and 4 Ba at 2.86 to 3.21 Å"}, "shortest_distances_of_other_pairs_Å": {"Ba–Nb": 3.68, "Ba–U": 3.7}, "lowest_mixture_of_other_formulas": [{"formula": "BaNbO3", "space_group": "Pm-3m", "share_of_atoms": 0.5, "formation_energy_eV_per_atom": -3.205, "structure_is_from": "the Materials Project"}, {"formula": "BaUO3", "space_group": "Pnma", "share_of_atoms": 0.5, "formation_energy_eV_per_atom": -3.439, "structure_is_from": "the Materials Project"}], "energy_above_that_mixture_meV_per_atom": 51}, "structure": {"cell": {"a": 10.436, "b": 6.017, "c": 6.093, "beta": 125.15}, "sites": [["Ba", "4i", 0.2477, 0, 0.7439], ["U", "2a", 0, 0, 0], ["Nb", "2d", 0, 0.5, 0.5], ["O", "4i", 0.2613, 0, 0.2205], ["O", "8j", 0.0234, 0.2607, 0.2867]], "relaxed_in": "r²SCAN+U (U = 1 eV on uranium)", "before_relaxation": {"source": "a calculated one, made by putting other elements into a structure from the Materials Project or the Crystallography Open Database and relaxing it with the learned potential PET-OMat", "space_group": "C2/m", "cell": {"a": 10.52, "b": 6.065, "c": 6.084, "beta": 125.22}, "sites": [["Ba", "4i", 0.2498, 0, 0.7494], ["U", "2a", 0, 0, 0], ["Nb", "2d", 0, 0.5, 0.5], ["O", "4i", 0.2557, 0, 0.2358], ["O", "8j", 0.0101, 0.2557, 0.2656]]}}, "notes_on_the_results": {"notes": ["Through its 12 O, Ba shares faces with 6 Ba, 4 U and 4 Nb, and corners with 12 Ba. Through its 6 O, U shares faces with 8 Ba, and corners with 6 Nb. Through its 6 O, Nb shares faces with 8 Ba, and corners with 6 U.", "Occupations of the f shells' natural orbitals, out of 1 for each spin, with U = 1 eV on uranium: U, majority 0.98, 0.94, 0.19, 0.14, 0.10, 0.08, 0.06 and minority 0.10, 0.09 × 2, 0.04 × 2, 0.03, 0.00. These 5f orbitals are found without spin–orbit coupling, which would mix them, so the real states are combinations of them.", "The electrons with a U may settle in several states, and this is the lowest that a search found in this cell.", "Its electrons could fill whole bands, but these overlap the next by at least 0.78 eV.", "The crystal comes out as a metal with its U, which suits insulators: a U favours moments, and an order of charges or orbitals that would open a gap can be missed."]}, "run_times": {"relaxation_and_ground_state": ["The learned potential PET-OMat, first guess at the structure, which DFT may not use (10 atoms): 16 s on 4 vCPUs (AMD EPYC).", "r²SCAN+U single point, 8 runs (10 atoms): from 18 s (3×3×3 k-mesh, spin-polarised, light settings) to 7.1 min (4×4×4 k-mesh, spin-polarised) on 4 vCPUs (Intel Xeon), summing to 12 min.", "r²SCAN+U single point, 11 runs (spin-polarised): from 32 s (20 atoms, 64 k-points, light settings) to 7.5 min (40 atoms, 128 k-points) on 16 vCPUs (Intel Xeon), summing to 22 min.", "r²SCAN+U search for the lowest filling of the orbitals, 2 runs (10 atoms, 16 k-points, spin-polarised, light settings): 19 to 51 s each on 4 vCPUs (Intel Xeon).", "r²SCAN+U relaxation, 3 runs (spin-polarised): from 4.9 min (10 atoms, 6×6×6 k-mesh, 13 steps) to 23 min (40 atoms, 60 k-points, 8 steps) on 16 vCPUs (Intel Xeon), summing to 44 min.", "r²SCAN+U single point with band energies, 2 runs (10 atoms, 8×8×8 k-mesh, spin-polarised): 59 s (bands at 35 k-points) and 1.7 min (bands at 400 k-points) on 16 vCPUs (Intel Xeon).", "r²SCAN+U single point with density of states (10 atoms, 5×5×5 k-mesh, 10×10×10 k-mesh for the density of states, spin-polarised): 25 s on 16 vCPUs (Intel Xeon).", "r²SCAN+U+SOC single point with density of states (10 atoms, 5×5×5 k-mesh, 10×10×10 k-mesh for the density of states): 3.3 min on 16 vCPUs (Intel Xeon).", "Together these used 20 vCPU-hours."]}}